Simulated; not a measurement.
{"formula": "ScCu2", "space_group": "I4/mmm", "property": "relaxed structure and ground state", "method": {"name": "r²SCAN+D3", "program": "dft", "in_general": "The crystal is relaxed with density functional theory in a plane-wave PAW code, using r²SCAN+D3, with spin. That is r²SCAN, a meta-GGA functional, with the D3(BJ) correction for dispersion forces. DFT starts from a learned potential's guess (PET-MAD or PET-OMat) where that lies near the starting structure, and from the starting structure too where the guess goes far. A few collinear magnetic orders are tried wherever a moment survives, and the relaxation keeps the starting symmetry unless such an order lowers it. All this is at 0 K, for perfectly ordered crystals, without zero-point energy, spin–orbit coupling or a Hubbard U. D3 adds an attraction between pairs of atoms, whose strength goes by their elements and their numbers of neighbours. It is used with Becke–Johnson damping and without its three-body term. D4 has one, but its pair terms differ too, since they depend on charges and have other fitted numbers. In the binding between layers, chains or molecules, that difference outweighed the triples in about half of 38 crystals that we compared. For some elements the pairs' strength can change abruptly with the number of neighbours, which put steps of up to 75 meV per atom in the energies of their measured crystals as we scaled the cells. Such steps turned up with Cr, Mn, Fe, Co, Ni, Ge, Mo, Tc, Ru, Pd, In, Sn, W, Re, Tl and Pb, though seldom with some of them."}, "structure": {"cell": {"a": 3.241, "c": 8.272}, "sites": [["Sc", "2a", 0, 0, 0], ["Cu", "4e", 0, 0, 0.3252]], "relaxed_in": "r²SCAN+D3", "starting_structure": "a calculated one from the Materials Project", "before_relaxation": {"space_group": "I4/mmm", "cell": {"a": 3.276, "c": 8.326}, "sites": [["Sc", "2a", 0, 0, 0], ["Cu", "4e", 0, 0, 0.3262]]}}, "values": {"volume_Å3_per_atom": 14.48, "density_g_per_cm3": 6.58, "formation_energy_eV_per_atom": -0.242, "band_gap_eV": 0.0, "magnetic_order": "none"}, "notes_on_the_results": {"notes": ["Relaxed ScCu₂: space group I4/mmm, 3 atoms in the primitive cell, 14.48 Å³ per atom, 6.58 g/cm³", "Neighbours: Sc has 10 Cu (2 at 2.69 and 8 at 2.71 Å) and 4 Sc at 3.24 Å. Cu has 5 Cu (4 at 2.61 and 1 at 2.89 Å) and 5 Sc (1 at 2.69 and 4 at 2.71 Å).", "Formation energy: −0.242 eV per atom, from hcp Sc (space group P6_3/mmc, ferromagnetic in r²SCAN+D3, unlike the real metal; the moments lower it by about 40 meV per atom) and fcc Cu (space group Fm-3m).", "Magnetism: no moments. No lower state came from starting with parallel spins.", "Band gap (r²SCAN+D3): none, so it is a metal. The density of states at the Fermi level, averaged over about 0.1 eV, is 0.36 per eV per atom."]}, "run_times": {"this_calculation": ["r²SCAN+D3 single point, 4 runs (3 atoms): from 3 s (200 k-points, spin-polarised) to 9 s (864 k-points, spin-polarised, light settings) on 4 vCPUs, summing to 24 s.", "r²SCAN+D3 relaxation (3 atoms, 864 k-points, 5 steps): 5 s on 4 vCPUs (AMD EPYC).", "r²SCAN+D3 relaxation (3 atoms, 4,800 k-points, 6 steps): 10 s on 16 vCPUs (Intel Xeon).", "r²SCAN+D3 single point with band energies (3 atoms, 972 k-points, bands at 387 k-points): 5 s on 4 vCPUs (AMD EPYC).", "s-dftd3, D3 dispersion energies at several volumes (3 atoms): 1 s on 4 vCPUs (Intel Xeon).", "Together these used 5.0 vCPU-minutes."]}}